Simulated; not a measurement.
{"formula": "Sr2Ir12Si7", "space_group": "P-3", "property": "Mössbauer parameters", "of": {"nucleus": "193Ir"}, "method": {"name": "r²SCAN", "program": "dft", "known_error": "These runs use's own PAW data, which differ from the ground state's."}, "notes": ["Spin–orbit coupling is left out, which can move the gradients at and beside Ir. In our tests it moved some heavy elements' by next to nothing, and Bi's in Bi₂Se₃ by over half."], "caution": "The crystal's structure or ground state is in some doubt; see the notes after the results.", "values": {"sites": {"Ir1": {"isomer_shift_mm_per_s": -0.25, "quadrupole_splitting_mm_per_s": -2.41, "Vzz_1e21_V_per_m2": -15.2, "asymmetry": 0.38, "Vzz_axis": "at right angles to c (towards a neighbouring Si)"}, "Ir2": {"isomer_shift_mm_per_s": -0.53, "quadrupole_splitting_mm_per_s": 1.47, "Vzz_1e21_V_per_m2": 8.73, "asymmetry": 0.76, "Vzz_axis": "at 52° to its shortest bond (to Si)"}}, "mean_isomer_shift_mm_per_s": -0.39}, "structure": {"cell": {"a": 9.754, "c": 3.907}, "sites": [["Sr", "2d", "1/3", "2/3", 0.2489], ["Ir", "6g", 0.0564, 0.4381, 0.7487], ["Ir", "6g", 0.1144, 0.2571, 0.2468], ["Si", "1a", 0, 0, 0], ["Si", "6g", 0.1111, 0.7095, 0.7491]], "relaxed_in": "r²SCAN", "starting_structure": "a guess, made by putting other elements into another crystal's structure, and relaxing or resizing it with learned potentials"}, "ground_state": {"method": "r²SCAN", "program": "dft", "energy_above_hull_meV_per_atom": 0, "magnetic_order": "none"}, "notes_on_the_results": {"notes": ["The parameters are for atoms at rest. Velocities are for the γ ray of 73 keV. The splitting has the sign of eQVzz, for the ground level's tabulated quadrupole moment Q of +751 mb (Stone, IAEA, INDC(NDS)-0833, 2021). A site's number counts its element's sites in the structure's order.", "By Löwdin's projections in the DFT code, Ir1's d orbitals hold 8.08 electrons, and dxy + dx²−y² − (dxz + dyz)/2 − dz² is +0.05, with z along the axis of Vzz; Ir2's d orbitals hold 8.08 electrons, and dxy + dx²−y² − (dxz + dyz)/2 − dz² is −0.08, with z along the axis of Vzz. These counts move charge from anions to cations, so they compare only between sites with like neighbours, and to about 0.03 electron. A positive imbalance makes Vzz more positive, but uneven p orbitals, which aren't counted, often outweigh it.", "The isomer shift is against Ir metal, from the density at the nucleus by a straight line that is fitted to the measured shifts of 7 sites. So few sites make the known error itself unsure, and five of them are complex ions, which we calculated in salts of our own choice.", "The remaining notes are on the crystal's structure and ground state.", "Learned potentials relaxed some other structures of this formula and put them higher, and DFT didn't calculate them, so one may still be lower."]}, "run_times": {"this_property": ["r²SCAN single point with electric field gradients (21 atoms, 648 k-points): 60 s on 16 vCPUs (Intel Xeon).", "r²SCAN single point with electric field gradients on a coarser k-mesh as a check (21 atoms, 325 k-points): 44 s on 4 vCPUs (Intel Xeon).", "r²SCAN single point (21 atoms, 325 k-points): 11 s on 16 vCPUs (AMD EPYC).", "Together these used 22 vCPU-minutes."]}}